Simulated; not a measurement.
{"formula": "CrSbTe3", "space_group": "Pnma", "property": "electric field gradients and quadrupole couplings", "method": {"name": "r²SCAN+rVV10", "program": "dft", "known_error": "In our tests on 74 crystals, none a known magnet or with a U, 83 quadrupole couplings lay typically 10% from the measured ones, but small ones can be far off, and in four salts with nearly degenerate d orbitals Fe's Mössbauer splittings were mostly 1.6 to 3 times too large."}, "notes": ["The gradients are for atoms at rest. Vzz is the tensor's principal value of largest size. A coupling is the size of eQVzz/h, for the isotope's tabulated quadrupole moment Q (Stone, IAEA, INDC(NDS)-0833, 2021). A site's number counts its element's sites in the structure's order.", "Spin–orbit coupling is left out, which can move the gradients at and beside Sb and Te. In our tests it moved some heavy elements' by next to nothing, and Bi's in Bi₂Se₃ by over half.", "The remaining notes are on the crystal's structure and ground state.", "Without a U, the gap in r²SCAN+rVV10 of a compound with moments on an open d shell can be several times too narrow.", "With spin–orbit coupling a gap in r²SCAN+rVV10 is usually too narrow, so it needn't be nearer the real one than the gap without.", "r²SCAN+rVV10 can choose the wrong magnetic order, or give one to a crystal that really has none."], "caution": "Some of these results are doubtful; see the notes after them.", "structure": {"cell": {"a": 9.963, "b": 4.102, "c": 14.308}, "sites": [["Cr", "4c", 0.1605, 0.25, 0.0421], ["Sb", "4c", 0.0273, 0.25, 0.6553], ["Te", "4c", 0.1713, 0.25, 0.4787], ["Te", "4c", 0.2877, 0.25, 0.2125], ["Te", "4c", 0.4954, 0.25, 0.6083]], "relaxed_in": "r²SCAN+rVV10", "starting_structure": "a guess, made by putting other elements into another crystal's structure, and relaxing or resizing it with learned potentials"}, "values": {"sites": {"Cr": {"Vzz_1e21_V_per_m2": -1.23, "asymmetry": 0.84, "isotope": "53Cr", "quadrupole_coupling_size_MHz": 4.45, "highest_NQR_line_MHz": 2.47}, "Sb": {"Vzz_1e21_V_per_m2": -14.5, "asymmetry": 0.29, "isotope": "121Sb", "quadrupole_coupling_size_MHz": 191, "highest_NQR_line_MHz": 56.3}, "Te1": {"Vzz_1e21_V_per_m2": 26.7, "asymmetry": 0.36}, "Te2": {"Vzz_1e21_V_per_m2": -36.9, "asymmetry": 0.15}, "Te3": {"Vzz_1e21_V_per_m2": -3.81, "asymmetry": 0.51}}}, "ground_state": {"method": "r²SCAN+rVV10", "program": "dft", "energy_above_hull_meV_per_atom": 2, "magnetic_order": "antiferromagnetic"}, "notes_on_the_results": {"notes": ["By Löwdin's projections, Sb's p orbital along the axis of Vzz holds 1.02 electrons, and the two across it 0.88 each on average. These counts move charge from anions to cations, so they compare only between sites with like neighbours, and to about 0.03 electron. In our tests an imbalance of under 0.2 electron followed the gradient poorly.", "The gradients are those of the magnetic state, whose order, uneven filling of the orbitals or slight distortion can give a site a gradient or an asymmetry that the structure's symmetry forbids. Where it makes a site's atoms differ, the largest is given. Vzz runs from −1.23 to −1.12 at Cr. An NQR line leaves out the hyperfine field of that order, which would split it.", "Where the asymmetry is near 1, Vzz's sign and axis say little.", "The remaining notes are on the crystal's structure and ground state.", "The ground state's band edges weren't searched for again with spin–orbit coupling, so its gap with that may be too wide."]}, "run_times": {"this_property": ["r²SCAN+rVV10 single point with electric field gradients (40 atoms, 40 k-points, spin-polarised): 5.0 min on 16 vCPUs (AMD EPYC).", "r²SCAN+rVV10 single point (40 atoms, 40 k-points, spin-polarised): 5.8 min on 16 vCPUs (AMD EPYC).", "Together these used 2.9 vCPU-hours."]}}